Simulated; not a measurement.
{"formula": "Na2VO(P2O7)", "space_group": "P4bm", "property": "band gap", "method": {"name": "HSE06, without phonons or spin–orbit coupling", "program": "dft", "known_error": "In our tests on seven magnetic oxides of Ti or V, HSE06's gap was 0.9 to 2.2 eV wider than the measured one."}, "notes": ["Excitations within a partly filled d shell can absorb light far below this gap.", "The remaining notes are on the crystal's structure and ground state.", "A real form can lie above another if it is made at high pressure or temperature. DFT can also misrank two forms, as r²SCAN puts rutile above anatase, and hcp Co above bcc.", "r²SCAN+U can choose the wrong magnetic order, or give one to a crystal that really has none.", "A U can give moments to a compound with one d electron that really has none, as it does the metal SrVO₃, and VO₂, whose ions really pair."], "caution": "The crystal's structure or ground state is in some doubt; see the notes after the results.", "values": {"band_gap_eV": 4.37, "gap_type": "direct", "valence_top_at": "M", "conduction_bottom_at": "M", "least_direct_gap_eV": 4.37, "sizes_of_the_largest_moments_within_atomic_spheres_μB": {"V": 0.7, "O": 0.1}}, "structure": {"cell": {"a": 8.251, "c": 4.88}, "sites": [["Na", "4c", 0.1744, 0.6744, 0], ["V", "2a", 0, 0, 0.4469], ["P", "4c", 0.3707, 0.8707, 0.4607], ["O", "2a", 0, 0, 0.7727], ["O", "2b", 0.5, 0, 0.3385], ["O", "4c", 0.3719, 0.8719, 0.7658], ["O", "8d", 0.0772, 0.2127, 0.3236]], "relaxed_in": "r²SCAN+U (U = 1 eV on V)", "starting_structure": "a calculated one from the Materials Project"}, "ground_state": {"method": "r²SCAN+U", "program": "dft", "energy_above_hull_meV_per_atom": 48, "band_gap_eV": 2.66, "magnetic_order": "antiferromagnetic"}, "notes_on_the_results": {"notes": ["The remaining notes are on the crystal's structure and ground state.", "Another structure of this formula, one from the Materials Project in space group P2_1/c, lies 38 meV per atom below the crystal."]}, "run_times": {"this_property": ["HSE06 single point with band energies (26 atoms, 45 k-points, bands at 5 k-points, spin-polarised): 70 s on 16 vCPUs (AMD EPYC)."]}}